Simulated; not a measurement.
{"formula": "Sr2Cu2CoO2Se2", "space_group": "I4/mmm", "property": "band gap and magnetic moments under pressure", "method": {"name": "r²SCAN, from cells of slightly less and more volume with the shape and atoms relaxed, at 0 K", "program": "dft", "known_error": "In our tests of r²SCAN on nine mostly stiff crystals without moments, the gap's dE/d ln V was on average 1.0 eV from the measured one and its dE/dP 7 meV per GPa, though a soft crystal's error per GPa can be many times that, and those tests say nothing of a magnet's slopes."}, "notes": ["The remaining notes are on the crystal's structure and ground state.", "r²SCAN can choose the wrong magnetic order, or give one to a crystal that really has none."], "caution": "Some of these results are doubtful; see the notes after them.", "structure": {"cell": {"a": 4.031, "c": 18.382}, "sites": [["Sr", "4e", 0, 0, 0.4119], ["Cu", "4d", 0, 0.5, 0.25], ["Co", "2a", 0, 0, 0], ["O", "4c", 0, 0.5, 0], ["Se", "4e", 0, 0, 0.1689]], "relaxed_in": "r²SCAN", "starting_structure": "a measured one from the Crystallography Open Database"}, "values": {"gap_slope_with_pressure_meV_per_GPa": null, "gap_slope_with_log_volume_eV": null, "least_direct_gap_slope_with_log_volume_eV": null, "log_moment_slope_with_log_volume": 0.06, "hydrostatic_bulk_modulus_GPa": 77.6}, "ground_state": {"method": "r²SCAN", "program": "dft", "energy_above_hull_meV_per_atom": 36, "band_gap_eV": 1.29, "magnetic_order": "antiferromagnetic"}, "notes_on_the_results": {"notes": ["With 2% less and more volume (steps of 0.02 in ln V), and the shape and atoms relaxed, in the same magnetic order, the pressure changes by +1.62 and −1.48 GPa, which is a bulk modulus of 77.6 GPa. Each 1% of volume changes a by 0.19% and c by 0.61%.", "The r²SCAN gap changes by +59 meV when squeezed and by −78 meV when stretched. Those make no single slope. The squeezed side alone gives a dE/d ln V of −2.93 eV and the stretched side −3.89, and neither counts as a result.", "The least direct gap changes by +88 meV when squeezed and by −100 meV when stretched. Those make no single slope. The squeezed side alone gives a dE/d ln V of −4.41 eV and the stretched side −5.01, and neither counts as a result.", "The integral of the spin density's size, which is 0.30 μB per atom, changes by −0.12% when squeezed and by +0.11% when stretched, so d ln m/d ln V is 0.06.", "The remaining notes are on the crystal's structure and ground state.", "Without a U, the gap in r²SCAN of a compound with moments on an open d shell can be several times too narrow."]}, "run_times": {"this_property": ["r²SCAN relaxation in a fixed cell, 6 runs (18 atoms, 160 k-points, spin-polarised): from 22 s (1 step) to 84 s (4 steps) on 16 vCPUs, summing to 4.7 min.", "r²SCAN single point with band energies, 3 runs (18 atoms, 160 k-points, bands at 52 k-points, spin-polarised): 28 to 37 s each on 16 vCPUs (AMD EPYC), summing to 96 s.", "Together these used 1.7 vCPU-hours."]}}